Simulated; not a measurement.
{"formula": "NiV2O6", "space_group": "C2/m", "property": "phonon spectrum", "method": {"name": "harmonic phonons by finite displacements in r²SCAN+U", "program": "The DFT code for the forces and phonopy 4.13 for the interpolation, with our own scripts for the force constants and sums", "known_error": "In our tests of r²SCAN on magnetic insulators, mostly with a U, the highest optical frequency at Γ, without any longitudinal shift, was typically 1% from the measured one and at worst 35% (17 crystals), and the entropy, which lacks the spins' part, up to 22% too low (4)."}, "notes": ["The force constants are from frozen waves at 6 distinct wavevectors, on a superlattice that is at least 6 Å across.", "The LO–TO splitting is from Born charges and ε∞ found by perturbation theory with PBEsol+U, on the crystal as relaxed in PBEsol+U, with a U of 6.2 eV on Ni and 2.4 eV on V, so the longitudinal modes and the highest frequency are less sure than the rest.", "The optical frequencies at Γ are without the shift of the longitudinal modes.", "The sums over the modes are given whether or not the crystal survives to each temperature, and leave out anharmonicity, thermal expansion and the spins' part.", "An instability between the calculated wavevectors could be missed, as could a weak one to a uniform strain.", "The Debye temperature is that of a Debye spectrum with the same mean frequency, and can lie far from the usual one, which rests on the sound waves.", "The dispersion's lines are in the reciprocal axes of the conventional cell, and run from Γ up to the wave that doubles the primitive cell. A point with * is interpolated, which is least sure for the lowest branches, and can make a real mode imaginary. At ζ = 0 the longitudinal modes have their shift for that direction. On a superlattice under 10 Å across, a low mode with * can be off by half or more, as one was in our test of HfVGe. Here the interpolation may well make the lowest modes too soft.", "Wavevectors q are in the reciprocal axes of the conventional cell.", "The remaining notes are on the crystal's structure and ground state.", "In our tests on oxides of divalent Mn or Ni, the gap in r²SCAN with a U was mostly too narrow, by up to 1.8 eV.", "r²SCAN+U can choose the wrong magnetic order, or give one to a crystal that really has none."], "caution": "Some of these results are doubtful; see the notes after them.", "values": {"has_imaginary_modes": false, "highest_frequency_cm-1": 993, "optical_frequencies_at_gamma_cm-1": [137, 168, 182, 198, 203, 214, 278, 288, 288, 309, 311, 318, 330, 362, 392, 444, 534, 536, 553, 743, 812, 838, 891, 944], "highest_longitudinal_frequency_at_gamma_cm-1": 993, "frequencies_at_zone_boundary_cm-1": {"q = (0, 0, 1/2)": [42, 83, 104, 108, 136, 149, 186, 227, 240, 266, 274, 300, 317, 319, 321, 339, 348, 400, 449, 536, 552, 572, 743, 819, 859, 936, 956], "q = (1, 0, 0)": [79, 110, 113, 119, 139, 179, 193, 200, 236, 240, 265, 270, 310, 321, 346, 349, 350, 427, 454, 518, 536, 549, 744, 811, 873, 959, 981], "q = (1, 0, 1/2)": [99, 114, 124, 138, 156, 165, 176, 202, 237, 261, 264, 271, 290, 315, 318, 344, 369, 398, 454, 532, 546, 550, 744, 848, 891, 917, 982], "q = (1/2, 1/2, 1/2)": [128, 142, 154, 163, 178, 189, 192, 205, 236, 252, 255, 293, 338, 357, 364, 383, 422, 426, 443, 516, 524, 765, 792, 819, 873, 907, 921], "q = (1/2, 1/2, 0)": [129, 132, 144, 154, 176, 184, 199, 201, 230, 250, 261, 307, 344, 361, 362, 398, 412, 428, 430, 516, 523, 768, 774, 850, 866, 904, 920]}, "dispersion_cm-1": {"(ζ, 0, 0)": {"ζ = 0": [0, 0, 0, 137, 168, 182, 203, 205, 262, 278, 288, 289, 309, 311, 318, 330, 380, 392, 444, 534, 536, 553, 743, 838, 877, 944, 985], "ζ = 1/2*": [47, 68, 77, 130, 152, 187, 188, 216, 234, 259, 272, 283, 311, 315, 335, 340, 373, 416, 438, 525, 536, 551, 743, 827, 875, 951, 985], "ζ = 1": [79, 110, 113, 119, 139, 179, 193, 200, 236, 240, 265, 270, 310, 321, 346, 349, 350, 427, 454, 518, 536, 549, 744, 811, 873, 959, 981]}, "(0, ζ, 0)": {"ζ = 0": [0, 0, 0, 138, 168, 182, 198, 203, 214, 278, 288, 289, 309, 318, 330, 340, 362, 392, 444, 534, 536, 743, 812, 838, 866, 891, 944], "ζ = 1/2*": [138, 140, 150, 171, 176, 180, 191, 199, 220, 237, 262, 320, 337, 347, 375, 389, 424, 426, 433, 513, 527, 762, 797, 815, 883, 907, 916], "ζ = 1": [79, 110, 113, 119, 139, 179, 193, 200, 236, 240, 265, 270, 310, 321, 346, 349, 350, 427, 454, 518, 536, 549, 744, 811, 873, 959, 981]}, "(0, 0, ζ)": {"ζ = 0": [0, 0, 0, 137, 168, 182, 203, 210, 214, 278, 289, 299, 309, 311, 318, 330, 363, 409, 444, 536, 553, 563, 743, 838, 842, 944, 948], "ζ = 1/4*": [27, 49, 69, 126, 151, 174, 185, 220, 230, 276, 277, 304, 314, 316, 321, 324, 359, 404, 447, 536, 552, 568, 743, 825, 854, 939, 953], "ζ = 1/2": [42, 83, 104, 108, 136, 149, 186, 227, 240, 266, 274, 300, 317, 319, 321, 339, 348, 400, 449, 536, 552, 572, 743, 819, 859, 936, 956]}}, "density_of_states": {"bin_width_cm-1": 50, "percent_of_modes": [1, 3, 9, 13, 10, 8, 10, 9, 7, 4, 4, 1, 0, 1, 1, 4, 4, 4, 6, 2]}, "mean_frequency_cm-1": 407, "mean_frequency_by_element_cm-1": {"Ni": 189, "V": 384, "O": 450}, "debye_temperature_of_the_mean_frequency_K": 780, "widest_gap_cm-1": 0, "zero_point_energy_meV_per_atom": 75.6, "vibrational_free_energy_meV_per_atom": {"50 K": 75, "100 K": 74, "200 K": 66, "298 K": 51, "600 K": -29, "1000 K": -189}, "vibrational_entropy_J_per_K_mol_atoms": {"50 K": 0.9, "100 K": 4.0, "200 K": 11.4, "298 K": 17.8, "600 K": 32.2, "1000 K": 44.2}, "isochoric_heat_capacity_J_per_K_mol_atoms": {"50 K": 2.2, "100 K": 7.2, "200 K": 14.2, "298 K": 18.0, "600 K": 22.5, "1000 K": 24.0}, "isochoric_specific_heat_at_298_K_J_per_g_K": 0.632, "mean_on_site_force_constant_N_per_m": {"Ni": 152, "V": 640, "O": 255}, "rms_displacement_along_one_axis_at_298_K_Å": null, "rms_displacement_along_one_axis_at_0_K_Å": null, "rms_displacement_by_axis_at_298_K_Å": null}, "structure": {"cell": {"a": 9.295, "b": 3.416, "c": 6.719, "beta": 111.31}, "sites": [["Ni", "2a", 0, 0, 0], ["V", "4i", 0.1959, 0, 0.663], ["O", "4i", 0.0415, 0, 0.7319], ["O", "4i", 0.31, 0, 0.437], ["O", "4i", 0.351, 0, 0.8896]], "relaxed_in": "r²SCAN+U (U = 2.4 eV on Ni and 1 eV on V)", "starting_structure": "a calculated one from the Open Quantum Materials Database"}, "ground_state": {"method": "r²SCAN+U", "program": "dft", "energy_above_hull_meV_per_atom": 11, "magnetic_order": "antiferromagnetic", "kind_of_order_is_decided_in_this_method": false}, "notes_on_the_results": {"notes": ["No mode is imaginary at the wavevectors that were calculated. Between them the interpolation dips to 21i cm⁻¹ in a few modes, which is probably its own error. Calculated directly at q = (1/8, 1/8, 1/4), where it gave 18i, the lowest mode is 39 cm⁻¹.", "The zone's boundary is listed only where a wave doubles the cell. The softest mode there has 38% of its kinetic energy on V, 33% on O and 29% on Ni.", "The spectrum has no gap wider than 6 cm⁻¹.", "The displacements are unsettled and may be far off, and the sums at 50 to 200 K are less sure than the rest, since they rest on the longest waves, which the interpolation makes too soft.", "The forces are those of its calculated antiferromagnetic order at 0 K.", "The remaining notes are on the crystal's structure and ground state.", "Another structure of this formula, a measured one (COD 2002496) in space group P-1, lies 11 meV per atom below the crystal.", "The magnetic order is undecided, since the lowest states are too close to rank with confidence.", "The gap depends on the order: in r²SCAN+U and on the same k-points, another state, with a net moment of 2.0 μB per formula unit, has a gap that is 0.14 eV narrower."]}, "run_times": {"this_property": ["r²SCAN+U single point, 96 runs (spin-polarised): from 13 s (18 atoms, 96 k-points) to 3.1 min (144 atoms, 12 k-points) on 16 vCPUs (AMD EPYC), summing to 83 min.", "PBEsol+U single point (18 atoms, 64 k-points, spin-polarised): 14 s on 4 vCPUs (AMD EPYC).", "PBEsol+U single point (18 atoms, 225 k-points, spin-polarised): 11 s on 16 vCPUs (AMD EPYC).", "PBEsol+U relaxation (18 atoms, 64 k-points, spin-polarised, 9 steps): 14 s on 16 vCPUs (AMD EPYC).", "PBEsol+U single point with band energies, 3 runs (18 atoms, 225 k-points, spin-polarised): from 10 s (bands at 30 k-points) to 14 s (bands at 47 k-points) on 16 vCPUs (AMD EPYC), summing to 38 s.", "PBEsol+U DFPT permittivity and Born charges with their ground state (18 atoms, 96 k-points, further k-points of its own for the field's response, spin-polarised): 46 s on 16 vCPUs (AMD EPYC).", "phonopy, phonon spectrum and thermal properties from given force constants (9 atoms): 5 s on 4 vCPUs (Intel Xeon).", "phonopy, phonon density of states from given force constants (9 atoms): 4 s on 4 vCPUs (Intel Xeon).", "phonopy, phonon dispersion from given force constants (9 atoms): 2 s on 4 vCPUs (Intel Xeon).", "Together these used 23 vCPU-hours."]}}